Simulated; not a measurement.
{"formula": "Cu3SnF8", "space_group": "C222", "property": "surface energy and work function", "of": {"face": "(1 1 0)", "terminations": ["Cu, with F at 1.11 Å beneath it as cut", "F, with F at 0.16 Å and 2 F at 0.32 Å beneath it as cut"]}, "method": {"name": "r²SCAN on a slab", "program": "dft"}, "notes": ["The cut breaks 8.3 Cu–F (2.04 to 2.33 Å) bonds per nm², for the two new faces together.", "The slab's two sides differ, so its energy and stress are their means, and any pair of numbers is in the order of the terminations.", "The slab is bare and stoichiometric. A learned potential (PET-OMat) chose its cut and starting positions, from which r²SCAN relaxed it, with its middle held.", "The values leave out spin–orbit coupling.", "The remaining notes are on the crystal's structure and ground state.", "Without a U, r²SCAN can turn an insulating oxide or halide with moments into a metal.", "r²SCAN can give a metal moments that are too large, or that the real one lacks, and can choose the wrong order."], "caution": "Some of these results are doubtful; see the notes after them.", "values": {"mean_surface_energy_J_per_m2": null, "work_function_eV": null}, "structure": {"cell": {"a": 5.421, "b": 9.894, "c": 6.408}, "sites": [["Cu", "2a", 0, 0, 0], ["Cu", "4k", 0.25, 0.25, 0.7779], ["Sn", "2d", 0, 0, 0.5], ["F", "4g", 0, 0.1959, 0], ["F", "4h", 0, 0.2025, 0.5], ["F", "8l", 0.2506, 0.4827, 0.7221]], "relaxed_in": "r²SCAN", "starting_structure": "a calculated one from the Alexandria database", "slab": {"atoms": 36, "thickness_A": 14.3, "surface_cell": {"a": 5.64, "b": 6.41, "gamma": 90.0}}}, "ground_state": {"method": "r²SCAN", "program": "dft", "energy_above_hull_meV_per_atom": 154, "magnetic_order": "ferromagnetic", "kind_of_order_is_decided_in_this_method": false}, "notes_on_the_results": {"notes": ["More than 3.5 Å below the face, neighbouring atoms move 0.8 Å against each other as the slab relaxes, so it may no longer be a piece of this crystal. So its figures are unreliable, and none is given as a value.", "The remaining notes are on the crystal's structure and ground state.", "The magnetic order is undecided, since the lowest states are too close to rank with confidence."], "on_the_method": {"known_error": "None applies, since it gives no value."}}, "run_times": {"this_property": ["The learned potential PET-OMat, first guess at the structure, which DFT may not use (12 atoms): 13 s on 4 vCPUs (AMD EPYC).", "The learned potential PET-OMat, screening and relaxations of candidate slabs, 3 runs (at most 96 atoms): from 2.3 min (1 face) to 11 min (13 faces) on 16 vCPUs (AMD EPYC), summing to 16 min.", "r²SCAN relaxation in a fixed cell, 5 runs (spin-polarised, cell with vacuum): from 2.9 min (60 atoms, 20 k-points, 6 steps) to 7.3 min (72 atoms, 21 k-points, 7 steps) on 16 vCPUs, summing to 24 min.", "r²SCAN single point, 9 runs (spin-polarised): from 69 s (24 atoms, 660 k-points) to 6.3 min (72 atoms, 50 k-points, cell with vacuum) on 16 vCPUs, summing to 27 min.", "Together these used 18 vCPU-hours.", "These runs were for 5 cuts of its faces together."]}}